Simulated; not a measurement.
{"formula": "Y3Pt2", "space_group": "P-3m1", "property": "relaxed structure and formation energy", "method": {"name": "r²SCAN", "program": "our DFT code", "known_error": "On alloys and other crystals with few anions or none in our tests, it missed measured formation enthalpies by 0.05 eV per atom and volumes by 1.5% on average. Its competing phases and elements may have used any of our builds. Put on one zero, their energies agreed within 0.13 meV per atom in nine of ten, but about one magnetic run in fifty ended in another state."}, "notes": ["A learned potential took the relaxation's first steps, and DFT finished it. No distortion of lower symmetry was looked for, except any that an order of spins or orbitals brings, so the crystal may be unstable against one.", "The values with spin–orbit coupling rest on a further run, with no atom moved. All the others leave it out. In our tests on six compounds, our DFT code and VASP differed by 0.01 eV per atom on average in the coupling's effect on the formation energy.", "The hull is built from a list of measured and predicted phases of these elements, in the same method. Most of those were relaxed by a learned potential and then loosely by DFT, which in a few left the potential's cell as it was.", "In our tests the cohesive energies of 22 transition metals missed by 0.4 eV per atom on average, and a compound carries its elements' errors in proportion.", "The states at the Fermi level are averaged over about 0.1 eV.", "A label such as Y1 counts that element's sites, in the structure's order.", "The formation energy is relative to hcp Y (ferromagnetic in r²SCAN, unlike the real metal; the moments lower that metal by about 40 meV per Y atom) and fcc Pt."], "caution": "Some of these results are doubtful; see the notes after them.", "values": {"formation_energy_eV_per_atom": -1.112, "energy_above_hull_meV_per_atom": 29, "cohesive_energy_eV_per_atom": 5.86, "band_gap_eV": 0.0, "states_at_fermi_level_per_eV_per_atom": 0.46, "unenhanced_sommerfeld_coefficient_mJ_per_K2_per_mol_of_atoms": 1.09, "density_g_per_cm3": 8.85, "volume_Å3_per_atom": 24.64, "magnetic_order": "none", "formation_energy_with_spin_orbit_eV_per_atom": -1.098, "band_gap_with_spin_orbit_eV": 0.0, "states_at_fermi_level_with_spin_orbit_per_eV_per_atom": 0.48, "dimensions_of_bonding": 3, "is_polar": false, "nearest_neighbours_Å": {"Y–Pt": 2.95}, "neighbours": {"Y1": "6 Pt at 3.00 Å and 6 Y at 3.46 Å", "Y2": "5 Pt (1 at 2.95, 3 at 2.96 and 1 at 3.08 Å) and 6 Y (3 at 3.44 and 3 at 3.46 Å)", "Pt": "8 Y at 2.95 to 3.08 Å"}, "shortest_distances_of_other_pairs_Å": {"Pt–Pt": 3.52}, "lowest_mixture_of_other_formulas": [{"formula": "Y5Pt3", "space_group": "P4/ncc", "share_of_atoms": 0.8, "formation_energy_eV_per_atom": -1.088, "structure_is_from": "Alexandria"}, {"formula": "YPt", "space_group": "Pnma", "share_of_atoms": 0.2, "formation_energy_eV_per_atom": -1.351, "structure_is_from": "the Materials Project"}], "energy_above_that_mixture_meV_per_atom": 29}, "measured": ["Measured on Pt2Y3 (R-3): band gap 0 eV (a metal, no gap)."], "structure": {"cell": {"a": 4.856, "c": 6.031}, "sites": [["Y", "1a", 0, 0, 0], ["Y", "2d", "1/3", "2/3", 0.3355], ["Pt", "2d", "1/3", "2/3", 0.8242]], "relaxed_in": "r²SCAN", "before_relaxation": {"source": "a calculated one from the Alexandria database", "space_group": "P-3m1", "cell": {"a": 4.88, "c": 6.055}, "sites": [["Y", "1a", 0, 0, 0], ["Y", "2d", "1/3", "2/3", 0.336], ["Pt", "2d", "1/3", "2/3", 0.8221]]}}, "notes_on_the_results": {"notes": ["Another structure of this formula, one built by analogy with a form of Y₃Pd₂, in space group R-3, lies 19 meV per atom below the crystal. That structure has a formation energy of −1.131 eV per atom and 24.3 Å³ per atom, and is listed with 15 atoms in its primitive cell. On its own mesh of k-points, that structure's gap is zero in r²SCAN.", "No lower state came from starting with parallel spins."]}, "run_times": {"relaxation_and_ground_state": ["The learned potential PET-MAD, first guess at the structure, which DFT may not use (5 atoms): 9 s on 4 vCPUs (AMD EPYC).", "Our DFT code, r²SCAN single point, 5 runs (5 atoms): from 7 s (288 k-points, light settings) to 13 s (900 k-points) on 4 vCPUs (Intel Xeon), summing to 50 s.", "Our DFT code, r²SCAN relaxation (5 atoms, 384 k-points, 6 steps): 17 s on 4 vCPUs (Intel Xeon).", "Our DFT code, r²SCAN relaxation (5 atoms, 900 k-points, 5 steps): 12 s on 16 vCPUs (Intel Xeon).", "Our DFT code, r²SCAN single point with band energies (5 atoms, 448 k-points, bands at 227 k-points): 15 s on 4 vCPUs (Intel Xeon).", "Our DFT code, r²SCAN single point with density of states (5 atoms, 144 k-points, 1,152-point k-mesh for the density of states): 15 s on 4 vCPUs (Intel Xeon).", "Our DFT code, r²SCAN+SOC single point with density of states (5 atoms, 144 k-points, 1,152-point k-mesh for the density of states): 14 s on 16 vCPUs (Intel Xeon).", "Together these used 14 vCPU-minutes."]}}